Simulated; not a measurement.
{"formula": "K3LiCr2Cl9", "space_group": "P-3m1", "property": "magnetocrystalline anisotropy and orbital moments", "method": {"name": "r²SCAN with spin–orbit coupling, by second variation with a local stand-in for r²SCAN's exchange–correlation kernel in the spins' response", "program": "dft", "known_error": "On insulators with first-row d³ or high-spin d⁵ ions in our tests, it missed the measured anisotropy by up to 0.35 meV per magnetic atom."}, "notes": ["These values belong to the calculated collinear order, which may well not be the real one, and another order would have others.", "Orbital moments are means over a site's atoms, within atomic spheres, in second variation, and positive where parallel to the atom's spin.", "The anisotropy field is 2K/M, the magnetic hardness is √(K/μ₀M²), and the bound on the energy product is for a coercivity as large as that field.", "The finest k-mesh has 384 points, with 194 empty bands and a smearing of 0.05 eV.", "The anisotropy is for 0 K, and includes the dipolar energy. We haven't tested the orbital moments against measurements.", "The remaining notes are on the crystal's structure and ground state.", "In our tests on five chlorides and bromides, the gap in r²SCAN with a U was up to 1.5 eV too narrow.", "r²SCAN+U can choose the wrong magnetic order, or give one to a crystal that really has none."], "caution": "The crystal's structure or ground state is in some doubt; see the notes after the results.", "values": {"anisotropy_constant_MJ_per_m3": 0.13, "anisotropy_energy_meV_per_magnetic_atom": 0.15, "easy_axis": "[0.93 −0.93 1]", "direction_is_clear_of_the_known_error": false, "anisotropy_field_T": 1.5, "magnetic_hardness_parameter": 1.78, "bound_on_the_energy_product_kJ_per_m3": 10, "spin_magnetisation_T": 0.23, "orbital_moments_μB": {"spins along [0.93 −0.93 1]": {"Cr": -0.025}, "spins along [−0.54 0.54 1]": {"Cr": -0.019}}}, "structure": {"cell": {"a": 6.943, "c": 8.529}, "sites": [["K", "1a", 0, 0, 0], ["K", "2d", "1/3", "2/3", 0.3476], ["Li", "1b", 0, 0, 0.5], ["Cr", "2d", "1/3", "2/3", 0.8304], ["Cl", "3e", 0.5, 0, 0], ["Cl", "6i", 0.1698, 0.8302, 0.6745]], "relaxed_in": "r²SCAN+U (U = 1 eV on Cr)", "starting_structure": "a calculated one from the Alexandria database"}, "ground_state": {"method": "r²SCAN+U", "program": "dft", "energy_above_hull_meV_per_atom": 33, "magnetic_order": "ferromagnetic", "kind_of_order_is_decided_in_this_method": false}, "notes_on_the_results": {"notes": ["Spin–orbit coupling is added to the collinear state by second variation. In r²SCAN the spin moments within atomic spheres are Cr 3.08 μB. This calculation leaves out the U, so its moments and gap differ from the ground state's. Without spin–orbit coupling, and on a rough k-mesh, the gap is about 0.3 eV.", "The easiest direction comes out as [0.93 −0.93 1]. Spins along [−0.54 0.54 1] cost 0.148 meV per magnetic atom more, and along [110], the hardest, 0.150. The barrier between the first two is K = 0.133 MJ/m³. In our tests on insulators semilocal functionals have missed by as much as this K, so which direction is easiest is in some doubt. The order has less symmetry than the crystal, and these directions are for one of its domains.", "In meV per magnetic atom, the energy along [−0.54 0.54 1] less that along [0.93 −0.93 1] is made of +0.147 from spin–orbit coupling in second variation and +0.000 from the dipolar fields of every atom's moment, an anion's too (without a sample's shape). Half the change in each element's spin–orbit energy is K +0.000, Li +0.000, Cr +0.163, Cl −0.014. That splits what two elements cause together equally between them, and would add up to the first part if second order were exact.", "The remaining notes are on the crystal's structure and ground state.", "The magnetic order is undecided, since the lowest states are too close to rank with confidence.", "In its magnetic order, a distortion strains the crystal by up to 0.7% and shifts atoms by up to 0.06 Å, which is averaged out in the structure that is given."]}, "run_times": {"this_property": ["r²SCAN single point with force-theorem magnetic anisotropy, 2 runs (15 atoms, 48 k-points, spin-polarised): 39 s and 3.9 min (384-point k-mesh for the non-self-consistent bands) on 16 vCPUs (Intel Xeon).", "pymatgen, Ewald sums of magnetic dipoles: 1 s on 4 vCPUs (AMD EPYC).", "Together these used 73 vCPU-minutes."]}}